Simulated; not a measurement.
{"formula": "Cu3SnSe3S", "space_group": "Cm", "property": "orbital make-up of the electronic states", "method": {"name": "r²SCAN, with Löwdin's projections of the states", "program": "our DFT code", "known_error": "In our tests on 61 crystals, our DFT code and VASP agreed within 0.05 eV on a centre and 1 point on a share nine times in ten, but another choice of orbitals often changes a share by 10 to 60% of itself, and typically moves a centre by 0.1 eV, or by 0.3 for an early metal's d and 0.7 for a metal's p."}, "notes": ["Our DFT code projects the states on free atoms' orbitals, made orthogonal by Löwdin's method, and our own script averages over energy, so counts and shares are approximate.", "A shell's centre is the mean energy of the middle 80% of its filled states, over all its element's atoms, and its marks are the means around their 10% and 90% points. Its count includes its share of the bonds, so a formally empty shell has one too.", "Energies are from the Fermi level, and states are counted down to −12 eV, or −17 for Sn 5s, Sn 5p, Se 4p and S 3p. A shell may have gaps between its marks, so its centre is a mean and needn't be a level. Weight in a distant band can pull a mark far out, and the centre too.", "Densities of states are of both spins, and are converged to about 5%, except beside narrow peaks and in dips. Those at the Fermi level are averaged over about 0.1 eV, so beside a steep edge they take in its tail.", "The rest of the states lies in shells that aren't named, such as most elements' outer s, or in no orbital, as between the atoms. Most metals' empty p shells aren't projected on, so their neighbours' counts and shares take in part of that weight.", "These states are calculated without spin–orbit coupling, which would split Se 4p and Sn 5p."], "values": {"filled_shells": {"Cu 3d": {"electrons_per_atom": 9.7, "centre_eV": -2.15, "lower_mark_eV": -3.8, "upper_mark_eV": -0.9}, "Sn 5s": {"electrons_per_atom": 1.3, "centre_eV": -8.24, "lower_mark_eV": -14.1, "upper_mark_eV": -3.8}, "Sn 5p": {"electrons_per_atom": 2.0, "centre_eV": null, "lower_mark_eV": null, "upper_mark_eV": -1.4}, "Se 4p": {"electrons_per_atom": 4.7, "centre_eV": -3.46, "lower_mark_eV": -5.6, "upper_mark_eV": -0.6}, "S 3p": {"electrons_per_atom": 4.8, "centre_eV": -4.03, "lower_mark_eV": -5.9, "upper_mark_eV": -0.9}}, "states_at_the_fermi_level_per_eV_per_atom": 0.48, "mean_states_per_eV_per_atom_in_ranges_from_the_fermi_level": {"−1.5 to 0 eV": 0.96, "−0.3 to 0 eV": 0.72, "0 to 0.3 eV": 0.33, "0 to 1.5 eV": 0.13}, "shares_at_the_fermi_level_percent": {"Se 4p": 42, "Cu 3d": 42, "S 3p": 10, "Sn 5p": 1, "the rest": 4}, "states_at_the_fermi_level_per_eV_per_atom_of_its_element": {"Cu 3d": 0.54, "Sn 5s": 0.013, "Sn 5p": 0.049, "Se 4p": 0.54, "S 3p": 0.38}}, "structure": {"cell": {"a": 7.819, "b": 7.861, "c": 6.824, "beta": 124.84}, "sites": [["Cu", "2a", 0, 0, 0], ["Cu", "4b", 0.0239, 0.2626, 0.5226], ["Sn", "2a", 0.5204, 0, 0.009], ["Se", "2a", 0.1187, 0, 0.7437], ["Se", "4b", 0.1497, 0.2336, 0.276], ["S", "2a", 0.648, 0, 0.7507]], "relaxed_in": "r²SCAN", "starting_structure": "a calculated one from the Open Quantum Materials Database"}, "ground_state": {"method": "r²SCAN", "program": "our DFT code", "energy_above_hull_meV_per_atom": 2, "magnetic_order": "none"}, "notes_on_the_results": {"notes": ["Part of Sn 5p lies far down, among the s bands, which pull its lower mark down to −13.6 eV, and can pull its centre too, which comes out at −5.57 eV, so neither is given as a value.", "Within 1.5 eV of the Fermi level the density of states, per eV and atom and averaged over about 0.1 eV, is highest (1.51) at −1.45 eV. It stays above half of that from −2.38 to −0.63 eV, which reaches beyond those 1.5 eV. Unaveraged, it is under 0.002, as in a gap or a very light band, from about +0.54 to +0.94 eV."]}, "run_times": {"this_property": ["Our DFT code, r²SCAN single point with density of states (8 atoms, 7×7×7 k-mesh, 2,028-point k-mesh for the density of states): 63 s on 16 vCPUs (AMD EPYC)."]}}